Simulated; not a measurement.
{"material": "amorphous Zr₄₉Nb₄₀Hf₁₁ oxide", "family": "optical oxide films and glasses", "design": {"base": "Zr", "second": "Hf", "second_percent": 11, "third": "Nb", "third_percent": 40, "fourth": null, "fourth_percent": 0}, "nominal_atomic_percent": {"Hf": 3.44, "Nb": 12.5, "O": 68.75, "Zr": 15.31}, "method": "One cell of this glass, which learned potentials quenched from the melt and DFT then relaxed. One cell's values scatter about the glass's. Springs kept the hot anions from pairing. So fast a quench leaves more disorder than a real glass has, and the composition may really crystallise or unmix. VASP then calculated the cells in r²SCAN+rVV10 at one k-point, without spin. A cell counts as relaxed if no force is over 0.15 eV/Å. A learned potential proposes how the ions follow a strain or a field, and directions in which it slides are pinned. That can leave one cell's modulus a fifth too high. The moduli are Voigt's averages, an upper bound. Neighbours are counted within 1.32 times the cation's usual distance to its three nearest anions, and their means are over the cations. The mean bond length averages each kind of bond's median. The formation energy is from the elements' crystals and molecules, whose runs had their own cutoff and k-meshes, with no correction. The electrons' responses are plain r²SCAN's. The spectrum is of independent electrons on a finer mesh, with the empty bands raised by HSE06's shift. Tauc's line is fitted where α is 30,000 to 200,000 per cm, and no gap is given where it ends well below the cells' lowest transitions. The index is at 633 nm, from ε∞ in a finite field, with that spectrum's dispersion.", "check_against_measurements": {"summary": "Against measurements on dense films and bulk glasses of oxides and oxynitrides, this method's mean error, and its root-mean-square error in a change, were: density 1% low and 5% (45 cases); Young's modulus 18% low and 21% (29 cases); index 1% high and 3% (34 cases); dielectric constant κ 3% low and 37% (76 cases); Tauc gap 13% low and 23% (31 cases, and 1 with no value). Over amorphous materials of all sorts, they were 1% high and 2% for 50 bond lengths, and 1% high and 13% for 53 coordination numbers. No formation energy or thermal conductivity was compared.", "properties": {"density": {"bar": "met", "least_change_taken_as_resolved": "12%"}, "Young's modulus": {"bar": "missed, with an error in a change of 21% (23% among films), against a bar of 11% and 64% for predicting no change", "least_change_taken_as_resolved": "26%"}, "refractive index": {"bar": "missed, with an error in a change of 4.1% among films, against a bar of 3.5% and 19% for predicting no change", "least_change_taken_as_resolved": "7%"}, "dielectric constant κ": {"bar": "missed, with an error in a change of 37% (45% among films), against a bar of 15% and 90% for predicting no change", "least_change_taken_as_resolved": "57%"}, "Tauc gap": {"bar": "missed, with an error in a change of 23%, against a bar of 9% and 39% for predicting no change", "least_change_taken_as_resolved": "26%"}, "mean bond length": {"bar": "missed, with an error in a change of 2.7% among films, against a bar of 2% and 22% for predicting no change", "least_change_taken_as_resolved": "4%"}, "mean coordination number": {"bar": "missed, with an error in a change of 13% (15% among films), against a bar of 10% and 69% for predicting no change", "least_change_taken_as_resolved": "17%"}}}, "known_limit": "In the comparison with measurements, five of nine films with much La or Zr had a calculated κ of 1.6 to 1.8 times the measured one, though two of LaLuO₃ had a third too little. So a rise in κ that comes from adding either may not be real.", "atoms_in_the_cell": {"Hf": 4, "Nb": 12, "O": 68, "Zr": 15}, "density_g_per_cm3": 5.586, "youngs_modulus_gpa": 125.106, "mean_coordination": 6.355, "mean_bond_length_angstrom": 2.084, "formation_energy_ev_per_atom": -3.336, "static_dielectric_constant": 20.901, "refractive_index": 2.192, "tauc_gap_ev": 4.318, "bulk_modulus_gpa": 106.439, "shear_modulus_gpa": 47.966, "electronic_dielectric_constant": 4.604, "hse06_gap_between_levels_at_gamma_ev": 3.877, "failures": [], "structure_from_the_learned_potential": {"cubic_cell_side_angstrom": 10.863, "positions_angstrom": {"Hf": [[6.408, 4.535, 1.496], [2.296, 5.404, 5.644], [2.504, 7.032, 8.629], [7.184, 6.958, 4.729]], "Nb": [[1.759, 8.845, 1.277], [9.455, 0.136, 5.838], [9.355, 2.692, 9.689], [2.976, 6.064, 2.727], [10.522, 6.682, 0.478], [7.376, 5.6, 9.567], [7.438, 3.354, 4.826], [2.681, 10.21, 7.12], [9.94, 5.621, 3.744], [1.604, 4.171, 10.119], [10.484, 5.403, 7.642], [9.114, 9.392, 2.798]], "O": [[4.091, 10.842, 8.163], [0.639, 6.413, 4.463], [6.776, 6.117, 2.934], [2.442, 4.608, 3.685], [7.128, 3.481, 6.639], [9.132, 7.593, 4.33], [7.562, 4.114, 10.721], [9.183, 9.685, 9.875], [3.391, 0.617, 0.108], [0.167, 3.473, 8.778], [0.655, 4.289, 6.415], [5.946, 5.968, 5.976], [7.25, 7.388, 8.672], [5.133, 2.703, 8.307], [3.638, 5.917, 7.221], [0.446, 1.594, 2.659], [5.791, 8.35, 3.889], [8.954, 6.881, 10.385], [4.409, 9.055, 6.218], [5.801, 9.073, 0.457], [3.216, 3.503, 6.118], [9.051, 0.178, 2.047], [3.676, 8.075, 2.33], [5.858, 5.33, 8.522], [1.309, 6.795, 6.866], [6.499, 6.387, 0.285], [2.233, 10.054, 2.718], [10.391, 9.877, 4.467], [2.6, 3.038, 8.811], [7.898, 2.009, 8.851], [8.557, 1.868, 4.606], [0.163, 4.852, 0.37], [9.634, 6.753, 6.767], [3.387, 1.908, 3.001], [8.892, 4.742, 8.57], [2.844, 5.545, 10.041], [4.257, 8.028, 8.821], [5.666, 0.918, 10.083], [10.615, 8.483, 1.939], [1.57, 6.761, 1.624], [7.812, 0.132, 6.753], [9.435, 2.655, 0.669], [4.64, 10.711, 4.125], [1.926, 9.154, 5.525], [4.567, 5.692, 1.888], [3.298, 6.851, 4.492], [7.491, 3.386, 2.753], [10.289, 3.877, 3.493], [6.387, 9.771, 8.827], [10.206, 9.639, 7.002], [1.005, 10.489, 0.463], [10.295, 1.154, 9.557], [6.964, 8.365, 6.219], [8.357, 5.102, 4.846], [7.952, 10.147, 4.296], [2.559, 0.983, 5.968], [0.587, 8.128, 10.471], [0.584, 6.033, 9.104], [7.809, 8.51, 1.78], [3.005, 8.747, 10.809], [5.492, 3.372, 4.727], [1.442, 0.516, 8.144], [9.501, 6.104, 2.039], [2.246, 2.98, 0.526], [5.554, 1.023, 6.146], [5.05, 3.387, 0.712], [10.552, 1.521, 6.38], [1.771, 8.975, 8.294]], "Zr": [[6.349, 0.953, 8.134], [10.833, 8.186, 5.687], [4.221, 2.324, 10.197], [5.75, 7.637, 1.919], [5.589, 7.46, 7.426], [6.263, 10.1, 5.353], [9.461, 2.148, 2.565], [1.468, 2.358, 7.182], [3.537, 9.013, 4.198], [2.087, 1.16, 1.738], [4.083, 1.805, 4.786], [4.529, 9.954, 10.029], [5.152, 4.16, 6.923], [0.214, 10.12, 9.471], [7.576, 8.723, 10.189]]}}, "structure_relaxed_by_dft": {"cubic_cell_side_angstrom": 10.84, "positions_angstrom": {"Hf": [[6.501, 4.575, 1.488], [2.34, 5.451, 5.684], [2.251, 7.334, 9.16], [7.192, 6.938, 4.721]], "Nb": [[1.7, 8.765, 1.346], [9.41, 0.136, 5.783], [9.316, 2.87, 9.856], [2.961, 5.981, 2.706], [10.496, 6.429, 0.372], [7.351, 5.667, 9.476], [7.458, 3.351, 4.851], [2.631, 10.218, 7.089], [9.992, 5.575, 3.787], [1.608, 4.085, 10.007], [10.547, 5.428, 7.614], [9.114, 9.265, 2.839]], "O": [[4.024, 0.003, 8.132], [0.679, 6.459, 4.53], [6.85, 6.155, 2.884], [2.424, 4.58, 3.721], [7.157, 3.389, 6.655], [9.148, 7.553, 4.289], [7.806, 4.319, 10.773], [9.143, 9.84, 9.858], [3.377, 0.603, 0.046], [0.17, 3.526, 8.57], [0.625, 4.352, 6.28], [6.055, 5.861, 5.923], [7.155, 7.426, 8.682], [5.156, 2.71, 8.306], [3.826, 5.816, 7.005], [0.44, 1.857, 2.275], [5.73, 8.306, 3.861], [8.943, 6.982, 10.413], [4.389, 9.032, 6.177], [5.745, 9.053, 0.435], [3.174, 3.443, 6.074], [9.218, 0.106, 2.213], [3.559, 8.012, 2.285], [5.848, 5.278, 8.49], [1.335, 6.727, 7.094], [6.438, 6.397, 0.259], [2.201, 10.033, 2.737], [10.396, 9.822, 4.5], [2.592, 3.004, 8.743], [8.069, 2.066, 8.821], [8.483, 1.792, 4.561], [10.723, 4.45, 0.194], [9.606, 6.751, 6.75], [3.383, 1.89, 2.967], [8.893, 4.848, 8.554], [2.824, 5.496, 9.984], [4.12, 8.036, 8.706], [5.683, 0.93, 10.064], [10.684, 8.428, 2.01], [1.525, 6.559, 1.53], [7.786, 0.127, 6.738], [8.826, 2.265, 0.687], [4.644, 10.678, 4.104], [1.926, 9.059, 5.557], [4.605, 5.64, 1.951], [3.292, 6.833, 4.449], [7.537, 3.449, 2.797], [10.265, 3.814, 3.613], [6.373, 9.816, 8.812], [10.165, 9.677, 7.015], [1.05, 10.384, 0.485], [10.553, 1.443, 9.849], [6.885, 8.292, 6.226], [8.385, 5.109, 4.863], [7.933, 10.019, 4.318], [2.531, 0.932, 5.882], [0.631, 8.009, 10.457], [0.502, 5.973, 9.279], [7.794, 8.513, 1.721], [2.963, 8.591, 10.734], [5.505, 3.357, 4.728], [1.371, 0.62, 8.045], [9.611, 5.969, 2.024], [2.352, 3.009, 0.491], [5.532, 1.02, 6.158], [5.204, 3.399, 0.64], [10.523, 1.542, 6.238], [1.626, 9.12, 8.327]], "Zr": [[6.425, 1.038, 8.13], [10.823, 8.18, 5.749], [4.257, 2.354, 10.161], [5.721, 7.614, 1.891], [5.443, 7.355, 7.358], [6.222, 10.056, 5.384], [9.381, 2.135, 2.549], [1.414, 2.41, 7.055], [3.526, 8.981, 4.177], [2.111, 1.147, 1.666], [4.081, 1.786, 4.756], [4.51, 9.942, 9.956], [5.119, 4.133, 6.848], [0.163, 10.366, 9.469], [7.564, 8.789, 10.183]]}}, "run_times": ["melt and quench on the learned potential PET-MAD-S 1.6 (with VASP's single points, to correct its pressure), 6 runs (96 to 103 atoms): 7,129 to 8,699 s each on 4 vCPUs (AMD EPYC).", "r²SCAN+rVV10 relaxation in VASP, 6 runs (96 to 103 atoms): 527 to 1,075 s each on 16 vCPUs (AMD EPYC, Intel Xeon).", "r²SCAN response to a field in VASP, 4 runs (96 to 99 atoms): 1,269 to 3,172 s each on 16 vCPUs (AMD EPYC, Intel Xeon).", "r²SCAN+rVV10 force constants in VASP, 4 runs (96 to 99 atoms): 494 to 637 s each on 16 vCPUs (AMD EPYC, Intel Xeon).", "r²SCAN+rVV10 elastic constants in VASP, 6 runs (96 to 103 atoms): 1,058 to 2,131 s each on 16 vCPUs (AMD EPYC, Intel Xeon).", "HSE06 levels in VASP, 4 runs (96 to 99 atoms): 171 to 332 s each on 16 vCPUs (AMD EPYC, Intel Xeon).", "r²SCAN optical spectrum in VASP, 4 runs (96 to 99 atoms): 938 to 1,272 s each on 16 vCPUs (AMD EPYC).", "r²SCAN response to a field in VASP (again, by damped steps, as the Born charges had missed their sum rule) (99 atoms): 8,386 s on 16 vCPUs (AMD EPYC)."]}